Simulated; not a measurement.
{"formula": "LiSc2TaN4", "space_group": "Fmm2", "property": "electric field gradients and quadrupole couplings", "method": {"name": "r²SCAN", "program": "dft", "known_error": "In our tests on 74 crystals, 83 quadrupole couplings of various elements lay typically 10% from the measured ones, and within 25% four times in five, though small ones can be far off."}, "notes": ["The gradients are for atoms at rest. Vzz is the tensor's principal value of largest size. A coupling is the size of eQVzz/h, for the isotope's tabulated quadrupole moment Q (Stone, IAEA, INDC(NDS)-0833, 2021). A site's number counts its element's sites in the structure's order.", "Spin–orbit coupling is left out, which can move the gradients at and beside Ta. In our tests it moved some heavy elements' by next to nothing, and Bi's in Bi₂Se₃ by over half."], "values": {"sites": {"Li": {"Vzz_1e21_V_per_m2": 0.19, "asymmetry": 0.09, "isotope": "7Li", "quadrupole_coupling_size_MHz": 0.184, "highest_NQR_line_MHz": 0.092}, "Sc": {"Vzz_1e21_V_per_m2": 1.62, "asymmetry": 0.03, "Vzz_axis": "along b (towards a neighbouring N)", "isotope": "45Sc", "quadrupole_coupling_size_MHz": 8.61, "highest_NQR_line_MHz": 1.84}, "Ta": {"Vzz_1e21_V_per_m2": -27.6, "asymmetry": 0.37, "isotope": "181Ta", "quadrupole_coupling_size_MHz": 2112, "highest_NQR_line_MHz": 446}, "N1": {"Vzz_1e21_V_per_m2": -0.91, "asymmetry": 0.53, "isotope": "14N", "quadrupole_coupling_size_MHz": 0.45, "highest_NQR_line_MHz": 0.397}, "N2": {"Vzz_1e21_V_per_m2": 0.67, "asymmetry": 0.66, "isotope": "14N", "quadrupole_coupling_size_MHz": 0.331, "highest_NQR_line_MHz": 0.303}}}, "structure": {"cell": {"a": 6.178, "b": 9.078, "c": 6.182}, "sites": [["Li", "4a", 0, 0, 0], ["Sc", "8b", 0.25, 0.25, 0.2491], ["Ta", "4a", 0, 0, 0.4734], ["N", "8c", 0, 0.2268, 0.5021], ["N", "8d", 0.243, 0, 0.2605]], "relaxed_in": "r²SCAN", "starting_structure": "a calculated one from the Alexandria database"}, "ground_state": {"method": "r²SCAN", "program": "dft", "energy_above_hull_meV_per_atom": 7, "magnetic_order": "none"}, "notes_on_the_results": {"notes": ["Among the atoms of Sc, Vzz lies along 2 different directions.", "The remaining notes are on the crystal's structure and ground state.", "At its size, the gap in r²SCAN is typically 20 to 40% too narrow, by our tests, and can be under half the real one."]}, "run_times": {"this_property": ["r²SCAN single point with electric field gradients (8 atoms, 432 k-points): 18 s on 4 vCPUs (Intel Xeon)."]}}